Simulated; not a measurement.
{"formula": "Cs2NaZrOF5", "space_group": "I4mm", "property": "refractive index and optical absorption", "method": {"name": "r²SCAN by independent particles, moved to HSE06's gap, without excitons, local fields, phonons or spin–orbit coupling", "program": "dft", "known_error": "In our tests on 54 crystals with direct gaps over 1.2 eV, it missed the refractive index measured below the gap by 3% on average, while Abbe numbers were about a quarter too high, and absorption near the edge was often only half the measured."}, "notes": ["The onsets share the error of HSE06's gap. In our tests on 19 crystals other than halides to which it gave over 6 eV, HSE06 missed the measured gap, mostly an edge of absorption, by 0.65 eV on average, and was usually too narrow.", "The remaining notes are on the crystal's structure and ground state.", "The gap of a halide in r²SCAN is typically 25 to 35% too narrow, by our tests."], "caution": "Some of these results are doubtful; see the notes after them.", "structure": {"cell": {"a": 6.322, "c": 8.952}, "sites": [["Cs", "4b", 0, 0.5, 0], ["Na", "2a", 0, 0, 0.2394], ["Zr", "2a", 0, 0, 0.7654], ["O", "2a", 0, 0, 0.9729], ["F", "2a", 0, 0, 0.5163], ["F", "8c", 0.2319, 0.2319, 0.7432]], "relaxed_in": "r²SCAN", "starting_structure": "a calculated one from the Alexandria database"}, "values": {"refractive_index_at_long_wavelengths": 1.57, "electronic_permittivity": 2.47, "refractive_index_at_589_nm": 1.59, "refractive_index_at_589_nm_by_polarisation": {"across c": 1.56, "along c": 1.64}, "birefringence_at_long_wavelengths": 0.08, "birefringence_at_589_nm": 0.086, "abbe_number": 67, "onset_of_direct_absorption_at_1_per_μm_eV": 6.74, "onset_above_band_gap_eV": 0.02, "onset_of_direct_absorption_at_10_per_μm_eV": 7.6, "direct_absorption_at_589_nm_per_μm": 0, "efficiency_of_an_ideal_solar_cell_0.5_μm_thick_by_direct_absorption_percent": 0.0}, "ground_state": {"method": "r²SCAN", "program": "dft", "energy_above_hull_meV_per_atom": 11, "magnetic_order": "none"}, "notes_on_the_results": {"notes": ["Every transition is moved up by 1.22 eV, which makes the least direct gap 6.72 eV, as in HSE06. That is also its band gap.", "The transition across r²SCAN's least direct gap, at Γ, is weak: its Kane energy 2|p|²/m is 0.14 eV, as a mean over polarisations (0.20 across c and 0.00 along c). That is summed over the 2 transitions within about 0.03 eV of the lowest. The first transition at that point whose mean Kane energy is 1 eV or more lies 0.87 eV higher.", "Some polarisation reaches 1 per μm at 6.73 eV, but from 7.05 to 7.53 eV none does, and only at 7.59 eV do they all. By axis, it is first reached at 6.73 eV across c and 7.54 eV along c. In between, the strongest absorption falls back to 0.00 per μm, at 7.42 eV.", "Up to 14 eV, the mean ε₂, smoothed by 0.1 eV, has 5 peaks, of which the lowest in energy and the most prominent are 2.4 at 7.8 eV, 2.6 at 9.6 eV, 2.3 at 10.4 eV and 3.2 at 11.9 eV.", "A weaker band lies below the main absorption, and the onset at 1 per μm may be either's."]}, "run_times": {"this_property": ["HSE06 single point with band energies (10 atoms, 3×3×3 k-mesh, bands at 4 k-points): 19 s on 16 vCPUs (Intel Xeon).", "r²SCAN single point with independent-particle optics (10 atoms, 5×5×5 k-mesh, 84 bands, k·p interpolation between the k-points): 49 s on 4 vCPUs (Intel Xeon).", "r²SCAN single point with independent-particle optics (10 atoms, 5×5×5 k-mesh, 1 k-point for the optics, 29 empty bands): 20 s on 4 vCPUs (Intel Xeon).", "Together these used 9.7 vCPU-minutes."]}}